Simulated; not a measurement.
{"formula": "YMgRu", "space_group": "P2_1/c", "property": "Bader charges", "method": {"name": "r²SCAN, with Bader's analysis of the density", "program": "our DFT code", "known_error": "In our tests on over 100 crystals, our DFT code's and VASP's mean charges of an element differed by 0.01 e in the median, and by about 0.3 e at most, in perchlorates, where our DFT code's match a calculation with all the electrons."}, "notes": ["A Bader charge is not an oxidation state: in a salt it's usually smaller, and in an alloy it also counts how the atoms share the space.", "Our own script averages the atoms' charges, and gives any maximum of the density on a bond between two like atoms of a non-metal or metalloid to those atoms.", "Electrons between the atoms, as in an electride, count as an atom's unless the density has a maximum there."], "structure": {"cell": {"a": 6.387, "b": 5.553, "c": 7.922, "beta": 112.21}, "sites": [["Y", "4e", 0.1584, 0.1022, 0.3685], ["Mg", "4e", 0.4182, 0.6015, 0.3052], ["Ru", "4e", 0.1656, 0.6145, 0.5185]], "relaxed_in": "r²SCAN", "starting_structure": "a calculated one from the Alexandria database"}, "values": {"mean_charges_e": {"Y": 1.52, "Mg": 1.28, "Ru": -2.8}, "mean_basin_volumes_Å3": {"Y": 17.5, "Mg": 9.1, "Ru": 38.4}}, "ground_state": {"method": "r²SCAN", "program": "our DFT code", "energy_above_hull_meV_per_atom": 36, "magnetic_order": "none"}, "run_times": {"this_property": ["Our DFT code, r²SCAN single point with Bader charges (12 atoms, 350 k-points): 28 s on 16 vCPUs (Intel Xeon)."]}}